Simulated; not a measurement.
{"series": "CH3OH* → CH2OH* + H* on Mo(110)", "what_changes": "the layer that covers the face", "about": "These values are gathered from the members' own records, and the series may have further members that aren't given here. A pair of members is compared in the methods that have both. The methods disagree on it if two put it in opposite orders, each by more than any stated margin, and it's otherwise too close to tell if one is within that margin. Signs are counted likewise. A percentage is null where the mean size is within the margin. Agreement between methods doesn't show that they're right.", "quantities": [{"quantity": "the top above the free molecule, in eV", "methods_and_checks": ["Plane-wave PAW DFT. rev-vdW-DF2 made the structures and vibrations, from starts that learned potentials proposed, and r²SCAN+rVV10, optB88-vdW and RPBE are single points on those structures. optB88-vdW is close kin to rev-vdW-DF2, so their agreement shows little. RPBE has no dispersion, so it binds large fragments too weakly, to the slab and to each other. A star marks what is adsorbed. Energies are electronic, with no zero-point energy unless they say so. PET-MAD ran with D3 dispersion. A covered cell keeps its whole layer, and no barrier to getting through that is counted. Against 15 barriers of small molecules on Ru, Rh, Ir and NiAl, derived from measurements (three are those of functionals that match molecular beams, one of them RPBE), the mean absolute error was 0.41 eV (46% of the mean size) in rev-vdW-DF2, 0.50 (55%) in r²SCAN+rVV10, 0.35 (39%) in optB88-vdW and 0.16 (18%) in RPBE. On average rev-vdW-DF2 put the 7 from the gas 0.56 eV (77%) too low, the 5 splittings on the surface 0.29 eV (31%) too low and the 3 recombinations 0.28 eV (22%) too high. In rev-vdW-DF2, 29 differences between them of over 0.2 eV (0.87 on average) were 58% off, and 86% had the right sign. So rev-vdW-DF2 missed our pass mark (0.2 eV and 25%, with differences under 50% off and 85% right in sign). RPBE met it. Trends between faces are barely tested. No measured case had a halogen, a precursor or a large ligand, or was on Mo or a silicide. That check is of clean faces. Among spectators only two values were checked, water's binding among O on Ru and CO's barrier to burning among O on Rh (with 0.44 of a layer, against the measured 0.5), and the mean absolute error was 0.18 eV (20% of the mean size) in rev-vdW-DF2, 0.33 (37%) in r²SCAN+rVV10, 0.18 (21%) in optB88-vdW and 0.27 (30%) in RPBE. These are too few for a pass."], "members": [{"member": "none", "rev-vdW-DF2": -0.15, "r²SCAN+rVV10": -0.25, "optB88-vdW": -0.09, "RPBE": 0.63}, {"member": "PhMe*, 2 in the cell, or 1.1 a nm² (PhMe is toluene, C7H8)", "note": "Its own record lists doubts.", "rev-vdW-DF2": -0.07, "r²SCAN+rVV10": -0.15, "optB88-vdW": -0.01, "RPBE": 0.8}, {"member": "C6H6*, 3 in the cell, or 1.7 a nm² (C6H6 is benzene, C6H6)", "note": "Its own record lists doubts.", "rev-vdW-DF2": -0.09, "r²SCAN+rVV10": -0.18, "optB88-vdW": -0.05, "RPBE": 0.9}, {"member": "PhEt*, 3 in the cell, or 1.7 a nm² (PhEt is ethylbenzene, C8H10)", "note": "Its own record lists doubts.", "rev-vdW-DF2": 0.0, "r²SCAN+rVV10": -0.08, "optB88-vdW": 0.04, "RPBE": 1.02}, {"member": "CH2CHCHCH2*, 2 in the cell, or 1.8 a nm²", "note": "Its own record lists doubts. ", "rev-vdW-DF2": 0.04, "r²SCAN+rVV10": -0.05, "optB88-vdW": 0.09, "RPBE": 0.91}, {"member": "(Cp)*, 4 in the cell, or 2.3 a nm² (Cp is cyclopentadienyl, C5H5)", "note": "Its own record lists doubts.", "rev-vdW-DF2": 0.0, "r²SCAN+rVV10": -0.08, "optB88-vdW": 0.04, "RPBE": 1.07}, {"member": "(EtCp)*, 4 in the cell, or 2.3 a nm² (EtCp is ethylcyclopentadienyl, C7H9)", "note": "Its own record lists doubts.", "rev-vdW-DF2": 0.27, "r²SCAN+rVV10": 0.24, "optB88-vdW": 0.26, "RPBE": 1.26}, {"member": "acac*, 4 in the cell, or 2.3 a nm² (acac is acetylacetonate, C5H7O2)", "note": "Its own record lists doubts. ", "rev-vdW-DF2": 0.26, "r²SCAN+rVV10": 0.04, "optB88-vdW": 0.43, "RPBE": 1.29}, {"member": "CH2CHCH2*, 3 in the cell, or 2.7 a nm²", "note": "Its own record lists doubts.", "rev-vdW-DF2": 0.17, "r²SCAN+rVV10": 0.12, "optB88-vdW": 0.21, "RPBE": 0.97}, {"member": "(CH3)3CN*, 5 in the cell, or 2.9 a nm²", "rev-vdW-DF2": 0.34, "r²SCAN+rVV10": 0.29, "optB88-vdW": 0.36, "RPBE": 1.45}, {"member": "PF3*, 4 in the cell, or 3.6 a nm²", "note": "Its own record lists doubts.", "rev-vdW-DF2": -0.43, "r²SCAN+rVV10": -0.47, "optB88-vdW": -0.42, "RPBE": 0.44}, {"member": "N(CH3)2*, 5 in the cell, or 4.5 a nm²", "note": "Its own record lists doubts. ", "rev-vdW-DF2": 0.37, "r²SCAN+rVV10": 0.31, "optB88-vdW": 0.35, "RPBE": 1.28}, {"member": "Cl*, 6 in the cell, or 5.3 a nm²", "note": "Its own record lists doubts.", "rev-vdW-DF2": 0.29, "r²SCAN+rVV10": 0.23, "optB88-vdW": 0.32, "RPBE": 1.17}, {"member": "Br*, 7 in the cell, or 6.2 a nm²", "note": "Its own record lists doubts.", "rev-vdW-DF2": 0.2, "r²SCAN+rVV10": 0.11, "optB88-vdW": 0.23, "RPBE": 1.21}, {"member": "I*, 7 in the cell, or 6.2 a nm²", "rev-vdW-DF2": 0.57, "r²SCAN+rVV10": 0.52, "optB88-vdW": 0.62, "RPBE": 1.72}, {"member": "CO*, 8 in the cell, or 7.1 a nm²", "note": "Its own record lists doubts.", "rev-vdW-DF2": -0.41, "r²SCAN+rVV10": -0.56, "optB88-vdW": -0.41, "RPBE": 0.69}, {"member": "F*, 8 in the cell, or 7.1 a nm²", "note": "Its own record lists doubts. ", "rev-vdW-DF2": 0.09, "r²SCAN+rVV10": -0.08, "optB88-vdW": 0.16, "RPBE": 1.02}, {"member": "O*, 9 in the cell, or 8.0 a nm²", "note": "Its own record lists doubts.", "rev-vdW-DF2": 0.22, "r²SCAN+rVV10": 0.07, "optB88-vdW": 0.27, "RPBE": 1.23}, {"member": "Cl*, 10 in the cell, or 8.9 a nm²", "note": "Its own record lists doubts. ", "rev-vdW-DF2": 1.32, "r²SCAN+rVV10": 1.18, "optB88-vdW": 1.4, "RPBE": 2.44}, {"member": "F*, 12 in the cell, or 10.7 a nm²", "note": "Its own record lists doubts. ", "r²SCAN+rVV10": -0.18, "optB88-vdW": 0.18, "RPBE": 1.36}, {"member": "O*, 12 in the cell, or 10.7 a nm²", "note": "Its own record lists doubts. ", "r²SCAN+rVV10": 0.01, "optB88-vdW": 0.18, "RPBE": 1.12}, {"member": "CO*, 14 in the cell, or 12.5 a nm²", "rev-vdW-DF2": 0.56, "r²SCAN+rVV10": 0.11, "optB88-vdW": 0.85, "RPBE": 2.54}]}]}